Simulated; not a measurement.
{"formula": "KBH4", "space_group": "P4_2/nmc", "property": "phonon spectrum", "method": {"name": "harmonic phonons by finite displacements in r²SCAN", "program": "The DFT code for the forces and phonopy 4.13 for the interpolation, with our own scripts for the force constants and sums", "known_error": "In our tests of r²SCAN on insulators without moments, the highest optical frequency at Γ, without any longitudinal shift, was typically 1.3% from the measured one (91 crystals) and the entropy at 298 K 1.2% (62), with nine in ten within about 6 and 4%, but one soft polar mode was 30% too low."}, "notes": ["The force constants are from frozen waves at 15 distinct wavevectors, on a superlattice that is at least 22 Å across.", "The LO–TO splitting is from Born charges and ε∞ found by perturbation theory with r²SCAN.", "The optical frequencies at Γ are without the shift of the longitudinal modes.", "The sums over the modes are given whether or not the crystal survives to each temperature, and leave out anharmonicity and thermal expansion.", "An instability between the calculated wavevectors could be missed, as could a weak one to a uniform strain.", "The Debye temperature is that of a Debye spectrum with the same mean frequency, and can lie far from the usual one, which rests on the sound waves.", "The dispersion's lines are in the reciprocal axes of the conventional cell, and run from Γ up to the wave that doubles the primitive cell. A point with * is interpolated, which is least sure for the lowest branches, and can make a real mode imaginary. At ζ = 0 the longitudinal modes have their shift for that direction.", "The remaining notes are on the crystal's structure and ground state.", "The gap in r²SCAN is typically 20 to 30% too narrow, by our tests."], "values": {"has_imaginary_modes": false, "highest_frequency_cm-1": 2410, "optical_frequencies_at_gamma_cm-1": [76, 76, 120, 187, 187, 192, 192, 202, 219, 330, 339, 339, 366, 366, 378, 1128, 1128, 1132, 1132, 1135, 1139, 1260, 1261, 1265, 1265, 2350, 2351, 2361, 2361, 2377, 2377, 2378, 2403], "highest_longitudinal_frequency_at_gamma_cm-1": 2410, "frequencies_at_zone_boundary_cm-1": {"Z": [47, 47, 57, 57, 121, 121, 180, 180, 200, 200, 233, 233, 354, 354, 354, 354, 355, 355, 1129, 1129, 1132, 1132, 1142, 1142, 1260, 1260, 1265, 1265, 2350, 2350, 2361, 2361, 2377, 2377, 2407, 2407], "M": [73, 73, 82, 82, 118, 118, 196, 196, 200, 200, 218, 218, 358, 358, 369, 369, 387, 387, 1128, 1128, 1134, 1134, 1134, 1134, 1261, 1261, 1264, 1264, 2346, 2346, 2370, 2370, 2386, 2386, 2397, 2397], "X": [80, 80, 96, 96, 128, 128, 173, 173, 203, 203, 230, 230, 352, 352, 357, 357, 379, 379, 1131, 1131, 1133, 1133, 1136, 1136, 1261, 1261, 1264, 1264, 2348, 2348, 2369, 2369, 2381, 2381, 2401, 2401], "R": [96, 96, 101, 101, 146, 146, 170, 170, 180, 180, 234, 234, 338, 338, 372, 372, 380, 380, 1131, 1131, 1133, 1133, 1137, 1137, 1261, 1261, 1264, 1264, 2348, 2348, 2369, 2369, 2378, 2378, 2405, 2405], "A": [102, 102, 102, 102, 116, 116, 192, 192, 210, 210, 210, 210, 357, 357, 378, 378, 378, 378, 1130, 1130, 1134, 1134, 1134, 1134, 1261, 1261, 1263, 1263, 2346, 2346, 2372, 2372, 2392, 2392, 2392, 2392]}, "dispersion_cm-1": {"(ζ, 0, 0)": {"ζ = 0": [0, 0, 0, 76, 76, 120, 187, 191, 191, 202, 219, 259, 330, 339, 339, 366, 366, 378, 1128, 1133, 1133, 1135, 1137, 1139, 1260, 1261, 1265, 1265, 2350, 2351, 2361, 2377, 2377, 2378, 2395, 2403], "ζ = 1/4": [40, 60, 82, 88, 108, 109, 181, 183, 200, 210, 213, 250, 339, 343, 358, 362, 372, 375, 1129, 1132, 1133, 1135, 1136, 1138, 1260, 1261, 1265, 1265, 2349, 2350, 2364, 2375, 2376, 2390, 2390, 2405], "ζ = 1/2": [80, 80, 96, 96, 128, 128, 173, 173, 203, 203, 230, 230, 352, 352, 357, 357, 379, 379, 1131, 1131, 1133, 1133, 1136, 1136, 1261, 1261, 1264, 1264, 2348, 2348, 2369, 2369, 2381, 2381, 2401, 2401]}, "(ζ, ζ, 0)": {"ζ = 0": [0, 0, 0, 76, 76, 120, 187, 191, 191, 202, 219, 259, 330, 339, 339, 366, 366, 378, 1128, 1133, 1133, 1135, 1137, 1139, 1260, 1261, 1265, 1265, 2350, 2351, 2361, 2377, 2377, 2378, 2395, 2403], "ζ = 1/4": [51, 59, 100, 100, 109, 114, 192, 198, 199, 207, 210, 228, 345, 355, 365, 367, 368, 377, 1129, 1130, 1134, 1134, 1135, 1136, 1260, 1261, 1264, 1264, 2348, 2349, 2365, 2371, 2384, 2390, 2396, 2396], "ζ = 1/2": [73, 73, 82, 82, 118, 118, 196, 196, 200, 200, 218, 218, 358, 358, 369, 369, 387, 387, 1128, 1128, 1134, 1134, 1134, 1134, 1261, 1261, 1264, 1264, 2346, 2346, 2370, 2370, 2386, 2386, 2397, 2397]}, "(0, 0, ζ)": {"ζ = 0": [0, 0, 0, 76, 76, 120, 187, 187, 191, 191, 219, 270, 330, 339, 339, 366, 366, 378, 1128, 1128, 1133, 1133, 1139, 1144, 1260, 1261, 1265, 1265, 2350, 2351, 2361, 2361, 2377, 2377, 2403, 2410], "ζ = 1/4*": [28, 28, 69, 70, 70, 130, 185, 185, 195, 195, 218, 259, 338, 344, 344, 363, 363, 371, 1129, 1129, 1132, 1132, 1139, 1143, 1260, 1261, 1265, 1265, 2350, 2351, 2361, 2361, 2377, 2377, 2405, 2409], "ζ = 1/2": [47, 47, 57, 57, 121, 121, 180, 180, 200, 200, 233, 233, 354, 354, 354, 354, 355, 355, 1129, 1129, 1132, 1132, 1142, 1142, 1260, 1260, 1265, 1265, 2350, 2350, 2361, 2361, 2377, 2377, 2407, 2407]}}, "density_of_states": {"bin_width_cm-1": 200, "percent_of_modes": [26, 24, 0, 0, 0, 17, 11, 0, 0, 0, 0, 20, 2]}, "mean_frequency_cm-1": 967, "mean_frequency_by_element_cm-1": {"K": 109, "B": 545, "H": 1287}, "debye_temperature_of_the_mean_frequency_K": 1856, "widest_gap_cm-1": 1081, "branch_groups": [{"branches": 6, "range_cm-1": [0, 146], "kinetic_energy_percent": {"K": 90}}, {"branches": 6, "range_cm-1": [169, 270], "kinetic_energy_percent": {"B": 68, "H": 23}}, {"branches": 6, "range_cm-1": [330, 387], "kinetic_energy_percent": {"H": 99}}, {"branches": 6, "range_cm-1": [1128, 1144], "kinetic_energy_percent": {"H": 85, "B": 15}}, {"branches": 4, "range_cm-1": [1260, 1265], "kinetic_energy_percent": {"H": 100}}, {"branches": 2, "range_cm-1": [2346, 2351], "kinetic_energy_percent": {"H": 100}}, {"branches": 6, "range_cm-1": [2361, 2410], "kinetic_energy_percent": {"H": 90}}], "zero_point_energy_meV_per_atom": 179.9, "vibrational_free_energy_meV_per_atom": {"50 K": 180, "100 K": 178, "200 K": 171, "298 K": 158, "600 K": 97, "1000 K": -24}, "vibrational_entropy_J_per_K_mol_atoms": {"50 K": 1.3, "100 K": 4.4, "200 K": 10.1, "298 K": 14.5, "600 K": 24.3, "1000 K": 33.6}, "isochoric_heat_capacity_J_per_K_mol_atoms": {"50 K": 2.7, "100 K": 6.3, "200 K": 10.0, "298 K": 11.9, "600 K": 16.4, "1000 K": 20.1}, "isochoric_specific_heat_at_298_K_J_per_g_K": 1.33, "mean_on_site_force_constant_N_per_m": {"K": 32, "B": 488, "H": 138}, "rms_displacement_along_one_axis_at_298_K_Å": {"K": 0.155, "B": 0.152, "H": 0.215}, "rms_displacement_along_one_axis_at_0_K_Å": {"K": 0.067, "B": 0.084, "H": 0.159}, "rms_displacement_by_axis_at_298_K_Å": {"K": {"c": 0.153, "perpendicular to c": 0.156}, "B": {"c": 0.155, "perpendicular to c": 0.151}, "H": {"c": 0.216, "perpendicular to c": 0.214}}}, "measured": ["Measured on KBH4 (Fm-3m): heat capacity 96.2 J/(mol K) (298 K).", "Measured on KBH4 (Fm-3m): highest zone-centre phonon 2312 cm⁻¹ (powder, 295 K, Raman).", "Measured on KBH4 (rock salt type, face-centred cubic, Fm-3m): highest zone-centre phonon 2305 cm⁻¹ (powder, Raman spectroscopy).", "Measured on KBH4 (Fm-3m): standard entropy 106.3 J/(mol K) (298 K)."], "structure": {"origin_choice": 2, "cell": {"a": 4.676, "c": 6.555}, "sites": [["K", "2a", 0.75, 0.25, 0.75], ["B", "2b", 0.75, 0.25, 0.25], ["H", "8g", 0.25, 0.5362, 0.6423]], "relaxed_in": "r²SCAN", "starting_structure": "a measured one, of the deuterated compound, from the Crystallography Open Database"}, "ground_state": {"method": "r²SCAN", "program": "dft", "energy_above_hull_meV_per_atom": 0, "magnetic_order": "none"}, "notes_on_the_results": {"notes": ["The zone's boundary is listed only where a wave doubles the cell. The softest mode there has 75% of its kinetic energy on K and 18% on B, and moves the atoms mostly perpendicular to c."]}, "run_times": {"this_property": ["r²SCAN single point, 30 runs: from 7 s (12 atoms, 64 k-points) to 15 s (24 atoms, 32 k-points) on 4 vCPUs, summing to 5.9 min.", "r²SCAN single point, 70 runs: from 8 s (48 atoms, 16 k-points) to 17 s (96 atoms, 8 k-points) on 16 vCPUs (AMD EPYC), summing to 14 min.", "r²SCAN DFPT permittivity and Born charges with their ground state (12 atoms, 64 k-points, further k-points of its own for the field's response): 12 s on 4 vCPUs (AMD EPYC).", "phonopy, phonon spectrum and thermal properties from given force constants (12 atoms): 3 s on 4 vCPUs (AMD EPYC).", "phonopy, phonon density of states from given force constants (12 atoms): 3 s on 4 vCPUs (AMD EPYC).", "phonopy, phonon dispersion from given force constants (12 atoms): 2 s on 4 vCPUs (AMD EPYC).", "Together these used 4.0 vCPU-hours."]}}